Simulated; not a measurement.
{"formula": "CuCd2V2O8", "space_group": "P-1", "property": "electric field gradients and quadrupole couplings", "method": {"name": "r²SCAN+U (U = 3 eV on Cu and 1 eV on V)", "program": "dft", "known_error": "In our tests on 74 crystals, none a known magnet or with a U, 83 quadrupole couplings lay typically 10% from the measured ones, but small ones can be far off, and in four salts with nearly degenerate d orbitals Fe's Mössbauer splittings were mostly 1.6 to 3 times too large."}, "notes": ["The gradients are for atoms at rest. Vzz is the tensor's principal value of largest size. A coupling is the size of eQVzz/h, for the isotope's tabulated quadrupole moment Q (Stone, IAEA, INDC(NDS)-0833, 2021). A site's number counts its element's sites in the structure's order.", "The gradients are those of the magnetic state, whose order, uneven filling of the orbitals or slight distortion can give a site a gradient or an asymmetry that the structure's symmetry forbids. Where it makes a site's atoms differ, the largest is given. An NQR line leaves out the hyperfine field of that order, which would split it.", "The remaining notes are on the crystal's structure and ground state.", "In our tests on ten oxides and oxychlorides of divalent Cu, the gap in r²SCAN with a U missed measured ones by 0.4 eV on average, and was from 1.0 too narrow to 0.4 too wide.", "r²SCAN+U can choose the wrong magnetic order, or give one to a crystal that really has none."], "caution": "Some of these results are doubtful; see the notes after them.", "values": {"sites": {"Cu": {"Vzz_1e21_V_per_m2": -9.4, "asymmetry": 0.16, "Vzz_axis": "at 87° to its shortest bond (to O)", "isotope": "63Cu", "quadrupole_coupling_size_MHz": 50.0, "highest_NQR_line_MHz": 25.1}, "Cd": {"Vzz_1e21_V_per_m2": 3.64, "asymmetry": 0.66}, "V": {"Vzz_1e21_V_per_m2": 1.65, "asymmetry": 0.55, "isotope": "51V", "quadrupole_coupling_size_MHz": 2.07, "highest_NQR_line_MHz": 0.43}, "O1": {"Vzz_1e21_V_per_m2": -3.12, "asymmetry": 0.37, "isotope": "17O", "quadrupole_coupling_size_MHz": 1.93, "highest_NQR_line_MHz": 0.565}, "O2": {"Vzz_1e21_V_per_m2": -5.45, "asymmetry": 0.36, "isotope": "17O", "quadrupole_coupling_size_MHz": 3.37, "highest_NQR_line_MHz": 0.987}, "O3": {"Vzz_1e21_V_per_m2": -3.97, "asymmetry": 0.96, "isotope": "17O", "quadrupole_coupling_size_MHz": 2.46, "highest_NQR_line_MHz": 0.655}, "O4": {"Vzz_1e21_V_per_m2": 3.2, "asymmetry": 0.76, "isotope": "17O", "quadrupole_coupling_size_MHz": 1.98, "highest_NQR_line_MHz": 0.545}}}, "structure": {"cell": {"a": 5.338, "b": 5.355, "c": 6.693, "alpha": 70.6, "beta": 79.09, "gamma": 71.07}, "sites": [["Cu", "1a", 0, 0, 0], ["Cd", "2i", 0.2358, 0.5247, 0.6649], ["V", "2i", 0.3856, 0.1472, 0.2222], ["O", "2i", 0.1924, 0.3676, 0.3586], ["O", "2i", 0.2244, 0.2166, 0.9982], ["O", "2i", 0.2991, 0.8006, 0.8394], ["O", "2i", 0.3919, 0.819, 0.3729]], "relaxed_in": "r²SCAN+U (U = 3 eV on Cu and 1 eV on V)", "starting_structure": "a calculated one from the Open Quantum Materials Database"}, "ground_state": {"method": "r²SCAN+U", "program": "dft", "energy_above_hull_meV_per_atom": 17, "magnetic_order": "antiferromagnetic"}, "notes_on_the_results": {"notes": ["By Löwdin's projections, Cu's d orbitals hold 9.26 electrons, and dxy + dx²−y² − (dxz + dyz)/2 − dz² is −0.63, with z along the axis of Vzz. These counts move charge from anions to cations, so they compare only between sites with like neighbours, and to about 0.03 electron. A positive imbalance makes Vzz more positive, but uneven p orbitals, which aren't counted, often outweigh it.", "Where the asymmetry is near 1, Vzz's sign and axis say little.", "The remaining notes are on the crystal's structure and ground state.", "The electrons with a U may settle in several states, and this is the lowest that a search found in this cell."]}, "run_times": {"this_property": ["r²SCAN+U single point with electric field gradients (26 atoms, 120 k-points, spin-polarised): 77 s on 16 vCPUs (Intel Xeon).", "r²SCAN+U single point (26 atoms, 120 k-points, spin-polarised): 2.0 min on 16 vCPUs (Intel Xeon).", "Together these used 53 vCPU-minutes."]}}